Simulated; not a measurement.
{"formula": "KZnSeF", "space_group": "P6_3mc", "property": "Bader charges", "method": {"name": "r²SCAN, with Bader's analysis of the density", "program": "our DFT code", "known_error": "In our tests on over 100 crystals, our DFT code's and VASP's mean charges of an element differed by 0.01 e in the median, and by about 0.3 e at most, in perchlorates, where our DFT code's match a calculation with all the electrons."}, "notes": ["A Bader charge is not an oxidation state: in a salt it's usually smaller, and in an alloy it also counts how the atoms share the space.", "Our own script averages the atoms' charges, and gives any maximum of the density on a bond between two like atoms of a non-metal or metalloid to those atoms.", "The remaining notes are on the crystal's structure and ground state.", "The gap in r²SCAN is typically 20 to 30% too narrow, by our tests."], "structure": {"cell": {"a": 4.067, "c": 12.429}, "sites": [["K", "2b", "1/3", "2/3", 0], ["Zn", "2a", 0, 0, 0.2383], ["Se", "2b", "1/3", "2/3", 0.2969], ["F", "2a", 0, 0, 0.0809]], "relaxed_in": "r²SCAN", "starting_structure": "a calculated one from the Alexandria database"}, "values": {"mean_charges_e": {"K": 0.86, "Zn": 0.95, "Se": -0.99, "F": -0.83}, "mean_basin_volumes_Å3": {"K": 20.4, "Zn": 14.5, "Se": 35.8, "F": 17.4}}, "ground_state": {"method": "r²SCAN", "program": "our DFT code", "energy_above_hull_meV_per_atom": 1, "magnetic_order": "none"}, "run_times": {"this_property": ["Our DFT code, r²SCAN single point with Bader charges (8 atoms, 243 k-points): 14 s on 4 vCPUs (Intel Xeon)."]}}